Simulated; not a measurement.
{"title": "The residual resistivity of amorphous CoAl", "composition, at.%": {"Co": 50.0, "Al": 50.0}, "the perfect crystal": "CoAl (CsCl type), Pm-3m (221)", "series": ["The residual resistivity of amorphous Co–Al", "The residual resistivity of CoAl (CsCl type) as it loses its order", "The residual resistivity of amorphous aluminides"], "method": "The Kubo–Greenwood formula, summed by our own script on the levels and velocities of plane-wave PAW DFT in VASP 6.6.1, in PBEsol, r²SCAN and LDA, all on structures that PBEsol relaxed at 400 eV on 2×2×2 k-points. Each method has one self-consistent run on each cell, on 8 other inequivalent k-points, at 400 eV, with a Gaussian smearing of 0.1 eV and the PBE PAW datasets Al and Co. The moments are collinear and began parallel, but were free to turn over, and no other magnetic order was tried. Each spin's resistivity is fitted alone, and the two are combined in parallel, as if no spin flipped. PBEsol comes first, since r²SCAN tends to overestimate metals' moments. The perfect crystal was run without spin, though r²SCAN gives it moments in some of our other runs. A periodic cell conducts perfectly by itself, so each one's conductivity, as a mean over directions, was summed with an added scattering rate η of 0.1 to 0.5 eV (a Lorentzian's half width), and fitted to 1/(ρ + aη) + cη. The result is the cells' mean ρ, and the extrapolation is our own. The atoms are at rest, so it leaves out phonons, as well as grain boundaries, surfaces, spin–orbit coupling and localisation beyond the cell.", "structures found by": "Three glasses of 140 atoms in a cube were quenched on the learned potential PET-MAD-XS, which has no spin, with every mass set to 40 u. Each random packing was held at 3200 K for 4 ps, cooled to 960 K at a fixed volume, in 20 ps, and then further at zero pressure. The learned potential PET-MAD relaxed its atoms, and PBEsol then relaxed those and its volume. That is a far faster quench than any real one, and a deposited film may be less dense, differently ordered, partly crystalline or of several phases.", "our tests": "We haven't tested the size of the glass's cell, or the speed of its quench.", "lab check": "This method missed its lab check on glasses. r²SCAN (or PBEsol, for one with moments) was off by a factor of 1.5 on average, where our limit for passing is 1.35, against the measured resistivities of 14 amorphous alloys of transition metals with Si, Al or N. It was too low for 12 of them, and sevenfold too low for the richest in Si. It also put two of Ti with Si in the wrong order, among three pairs that differ only in composition. All were of two elements, only one had N, and none had Cu, Ru, Rh, Ir, B, C, O or two transition metals.", "doubts": ["Its moments began parallel, and its electrons' spins never flip. Unaligned moments or spin–orbit coupling could raise the value. r²SCAN tends to overestimate metals' moments."], "results": {"PBEsol": {"the residual resistivity, in µΩ·cm": 170, "the same from each cell alone, µΩ·cm": [168, 179, 164], "the same from η of 0.2 to 0.6 eV, µΩ·cm": 170, "the same for each spin alone, along the starting moments and against them, as a mean over the cells with spin, µΩ·cm": [300, 390], "states at the Fermi level, per eV and atom": 0.86, "the perfect crystal's states there": 0.36, "energy over the perfect crystal, eV per atom": 0.353, "mean and largest size of an atom's moment, μB": [0.21, 1.23], "each cell's net moment and the sum of its atoms' moments' sizes, μB": [[26.7, 28.3], [28.0, 29.1], [29.2, 30.4]]}, "r²SCAN": {"the residual resistivity, in µΩ·cm": 191, "the same from each cell alone, µΩ·cm": [193, 185, 193], "the same from η of 0.2 to 0.6 eV, µΩ·cm": 192, "the same for each spin alone, along the starting moments and against them, as a mean over the cells with spin, µΩ·cm": [270, 660], "states at the Fermi level, per eV and atom": 0.55, "energy over the perfect crystal, eV per atom": 0.362, "mean and largest size of an atom's moment, μB": [0.51, 1.62], "each cell's net moment and the sum of its atoms' moments' sizes, μB": [[58.8, 68.3], [64.8, 70.1], [69.1, 75.3]]}, "LDA": {"the residual resistivity, in µΩ·cm": 167, "the same from each cell alone, µΩ·cm": [164, 176, 161], "the same from η of 0.2 to 0.6 eV, µΩ·cm": 167, "the same for each spin alone, along the starting moments and against them, as a mean over the cells with spin, µΩ·cm": [310, 370], "states at the Fermi level, per eV and atom": 0.91, "the perfect crystal's states there": 0.37, "energy over the perfect crystal, eV per atom": 0.365, "mean and largest size of an atom's moment, μB": [0.12, 1.04], "each cell's net moment and the sum of its atoms' moments' sizes, μB": [[15.8, 16.3], [15.1, 15.5], [18.8, 19.3]]}}, "the methods' range, as % of their mean": 14, "the relaxed cells, in PBEsol": {"density, g/cm³": 5.88, "the perfect crystal's density, g/cm³": 6.36, "swelling over the perfect crystal with as many atoms, % by volume (unsure by 0.5 points or more)": 8.2, "shortest and typical distance from an atom of the first element to the nearest of the second, Å": {"Al–Al": [2.44, 2.61], "Al–Co": [2.22, 2.36], "Co–Co": [2.2, 2.41]}}, "the first cell": {"vectors, Å": [[11.922, 0.0, 0.0], [0.0, 11.922, 0.0], [0.0, 0.0, 11.922]], "atoms, Å": [["Al", 0.02, 10.07, 0.83], ["Al", 0.55, 2.55, 10.54], ["Al", 8.56, 8.48, 7.96], ["Al", 5.03, 4.79, 2.89], ["Al", 4.84, 4.33, 0.31], ["Al", 1.5, 2.27, 3.66], ["Al", 2.81, 1.57, 8.58], ["Al", 1.49, 8.97, 3.07], ["Al", 6.54, 0.2, 9.62], ["Al", 9.97, 5.83, 8.09], ["Al", 11.06, 5.47, 2.72], ["Al", 4.32, 4.54, 9.3], ["Al", 6.92, 11.92, 6.05], ["Al", 10.13, 1.88, 9.75], ["Al", 8.57, 7.48, 5.26], ["Al", 7.67, 9.96, 10.32], ["Al", 7.66, 4.54, 3.58], ["Al", 7.03, 6.01, 8.63], ["Al", 2.82, 1.48, 5.85], ["Al", 9.23, 4.01, 11.07], ["Al", 1.95, 6.97, 4.96], ["Al", 9.84, 2.01, 0.82], ["Al", 5.63, 8.61, 4.55], ["Al", 8.51, 0.1, 11.65], ["Al", 6.25, 1.59, 3.87], ["Al", 3.48, 8.21, 1.58], ["Al", 11.84, 0.6, 1.62], ["Al", 0.32, 4.49, 4.72], ["Al", 2.16, 11.41, 2.11], ["Al", 8.3, 11.62, 3.76], ["Al", 0.42, 9.75, 7.88], ["Al", 0.73, 6.12, 9.16], ["Al", 11.08, 7.82, 4.1], ["Al", 10.65, 0.83, 3.76], ["Al", 4.24, 7.64, 6.64], ["Al", 10.46, 10.24, 9.57], ["Al", 9.65, 6.08, 0.67], ["Al", 6.7, 7.01, 2.68], ["Al", 5.71, 1.38, 11.72], ["Al", 7.97, 5.03, 6.31], ["Al", 4.03, 5.24, 5.27], ["Al", 4.45, 11.37, 5.15], ["Al", 2.7, 5.55, 7.51], ["Al", 10.17, 3.34, 7.01], ["Al", 7.36, 3.01, 1.08], ["Al", 9.87, 3.39, 4.44], ["Al", 5.13, 11.61, 1.9], ["Al", 6.65, 3.95, 10.35], ["Al", 0.62, 2.46, 7.7], ["Al", 3.11, 3.08, 1.82], ["Al", 6.35, 3.36, 7.62], ["Al", 2.33, 8.54, 9.65], ["Al", 2.88, 10.05, 7.07], ["Al", 7.56, 10.25, 1.36], ["Al", 0.6, 6.04, 0.31], ["Al", 8.28, 1.62, 7.91], ["Al", 9.15, 10.98, 7.16], ["Al", 11.7, 7.14, 6.62], ["Al", 9.12, 7.86, 10.49], ["Al", 3.11, 6.31, 11.05], ["Al", 3.22, 10.28, 11.67], ["Al", 3.3, 2.45, 10.97], ["Al", 11.58, 8.11, 11.01], ["Al", 4.76, 0.03, 7.76], ["Al", 1.57, 0.28, 11.32], ["Al", 9.86, 9.36, 2.32], ["Al", 6.56, 8.04, 11.79], ["Al", 1.85, 11.24, 4.67], ["Al", 11.42, 11.34, 5.8], ["Al", 4.82, 9.76, 9.26], ["Co", 5.23, 2.37, 1.91], ["Co", 5.14, 2.19, 9.3], ["Co", 7.84, 8.97, 3.46], ["Co", 2.41, 11.09, 9.12], ["Co", 1.22, 2.22, 0.83], ["Co", 11.31, 7.76, 1.54], ["Co", 7.74, 2.56, 5.65], ["Co", 7.85, 2.05, 10.5], ["Co", 10.3, 9.03, 6.42], ["Co", 1.08, 4.3, 1.98], ["Co", 4.19, 7.04, 8.96], ["Co", 10.73, 0.86, 7.59], ["Co", 2.12, 3.73, 5.92], ["Co", 11.2, 4.01, 9.26], ["Co", 1.96, 3.87, 9.07], ["Co", 5.66, 9.03, 1.97], ["Co", 6.63, 7.68, 6.82], ["Co", 10.98, 0.14, 11.35], ["Co", 4.0, 3.41, 7.15], ["Co", 5.31, 5.55, 7.12], ["Co", 8.63, 2.02, 3.06], ["Co", 5.58, 6.08, 10.72], ["Co", 10.66, 5.93, 10.47], ["Co", 3.58, 0.84, 3.45], ["Co", 0.73, 10.14, 10.47], ["Co", 6.23, 10.76, 3.8], ["Co", 0.27, 0.32, 9.28], ["Co", 8.42, 7.99, 1.12], ["Co", 3.48, 0.76, 0.7], ["Co", 3.0, 5.64, 1.47], ["Co", 2.49, 4.82, 3.66], ["Co", 9.07, 6.66, 3.03], ["Co", 6.28, 6.23, 4.91], ["Co", 3.18, 9.04, 5.04], ["Co", 9.69, 9.85, 11.81], ["Co", 9.38, 1.04, 5.68], ["Co", 1.32, 6.7, 2.61], ["Co", 5.69, 10.69, 11.66], ["Co", 6.54, 8.09, 9.43], ["Co", 7.15, 5.38, 0.95], ["Co", 0.73, 9.18, 5.45], ["Co", 8.51, 4.03, 8.71], ["Co", 9.89, 10.09, 4.52], ["Co", 4.1, 0.19, 10.22], ["Co", 7.23, 0.67, 1.66], ["Co", 3.84, 10.02, 3.18], ["Co", 6.96, 10.36, 8.06], ["Co", 4.01, 6.97, 3.52], ["Co", 3.99, 2.99, 4.27], ["Co", 11.33, 3.94, 0.31], ["Co", 11.81, 2.04, 5.49], ["Co", 11.31, 2.85, 2.6], ["Co", 1.67, 8.27, 0.22], ["Co", 7.95, 5.99, 10.8], ["Co", 9.68, 11.67, 1.8], ["Co", 9.28, 4.1, 1.92], ["Co", 5.24, 1.67, 6.09], ["Co", 8.88, 11.84, 9.36], ["Co", 7.69, 9.67, 5.72], ["Co", 5.27, 9.79, 6.66], ["Co", 0.27, 4.82, 7.13], ["Co", 1.99, 4.27, 11.58], ["Co", 5.92, 3.87, 5.23], ["Co", 4.36, 8.3, 11.15], ["Co", 5.04, 6.58, 1.05], ["Co", 1.92, 7.8, 7.33], ["Co", 11.82, 10.67, 3.21], ["Co", 10.22, 5.64, 5.39], ["Co", 10.89, 7.96, 8.76], ["Co", 1.33, 0.12, 7.1]]}, "run_times": ["melting and quenching, on the learned potential PET-MAD-XS, 3 runs (140 atoms): 1,191 to 1,219 s each on 4 vCPUs (AMD EPYC).", "relaxations with the learned potential PET-MAD, and not DFT, 4 runs (140 to 212 atoms): 26 to 39 s each on 4 vCPUs (AMD EPYC).", "PBEsol test for moments, in VASP, 4 runs (140 to 212 atoms): 459 to 1,683 s each on 32 vCPUs (AMD EPYC).", "PBEsol relaxation, in VASP, 8 runs (140 to 212 atoms): 513 to 4,736 s each on 32 vCPUs (AMD EPYC, Intel Xeon).", "r²SCAN single point with optical matrix elements, in VASP, 6 runs (140 to 212 atoms): 1,456 to 10,565 s each on 32 vCPUs (AMD EPYC, Intel Xeon).", "PBEsol single point with optical matrix elements, in VASP, 6 runs (140 to 212 atoms): 1,378 to 4,679 s each on 32 vCPUs (AMD EPYC, Intel Xeon).", "LDA single point with optical matrix elements, in VASP, 6 runs (140 to 212 atoms): 1,389 to 22,187 s each on 32 vCPUs (AMD EPYC, Intel Xeon)."]}